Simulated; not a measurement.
{"formula": "Mg4Te3Se", "space_group": "P-4m2", "property": "lattice thermal conductivity", "of": {"temperature_K": 300}, "method": {"name": "the phonons' Boltzmann equation with three-phonon, four-phonon and isotope scattering, and wave-like tunnelling between branches, on forces from r²SCAN+rVV10", "program": "The DFT code, phono3py 4.13 and FourPhonon 1.3, with our own scripts for the force constants", "known_error": "In our test of r²SCAN near 300 K on 44 crystals that are bonded in three dimensions, it lay typically 13% above single crystals' measured values and 50% above polycrystals', and one in ten was off by a factor of 2."}, "notes": ["Te and Se are ordered here on sites with like surroundings, over which a real sample may mix them at random. The conductivity is the ordered model's. Scattering by disorder is left out, so the disordered alloy's may be several times lower, above all where it mixes unlike masses.", "The conductivity is a mean over directions, for the perfect lattice as it is at 0 K, whether or not that survives to this temperature.", "The force constants were fitted to the forces in 140 randomly displaced supercells, with Born charges found by perturbation theory with r²SCAN.", "The strongest bonds set the cubic forces' share, which says little of a loosely held atom.", "The carriers' medians are weighted by the heat that each mode carries, and that of the free path needn't be the product of the other two. These medians follow whichever modes still carry the heat, so more scattering can raise them.", "Branches are counted from the lowest at each wavevector.", "The phonons' mesh has 1,445 wavevectors, and a listed mode's share of the heat is that of all its equivalent wavevectors together. The modes nearest Γ also stand for the longer waves that the mesh misses, so their shares, and those of the lowest frequencies, depend on the mesh. The four-phonon rates are sampled at random, so the lifetime and share of a mode that is scattered mostly that way can be far off.", "Tunnelling between branches is in the conductivity, and is left out of the shares of the heat and of the medians.", "The grains' walls are taken to scatter every phonon. The values by axis within one grain have the bulk crystal's tunnelling.", "An element's sites are numbered in the order in which the structure lists them.", "Wavevectors q are in the reciprocal axes of the conventional cell.", "The values leave out spin–orbit coupling.", "The remaining notes are on the crystal's structure and ground state.", "The gap in r²SCAN+rVV10 is typically 20 to 30% too narrow, by our tests.", "With spin–orbit coupling a gap in r²SCAN+rVV10 is usually too narrow, so it needn't be nearer the real one than the gap without."], "values": {"conductivity_W_per_m_K": 10, "conductivity_by_axis_W_per_m_K": {"a": 11, "b": 11, "c": 8.7}, "isotopically_pure_conductivity_W_per_m_K": 11, "conductivity_in_100_nm_grains_W_per_m_K": 4.8, "conductivity_by_axis_within_one_100_nm_grain_W_per_m_K": {"a": 5.4, "b": 5.4, "c": 3.5}, "frequency_below_which_heat_is_carried_in_100_nm_grains_cm-1": {"50%": 53, "90%": 91}, "percent_of_heat_by_the_lowest_three_branches_in_100_nm_grains": 41, "lattice_thermal_diffusivity_mm2_per_s": 8.2, "isochoric_heat_capacity_MJ_per_m3_K": 1.23, "heat_carriers": {"median_free_path_nm": 92, "median_speed_km_per_s": 2.0, "median_lifetime_ps": 44, "percent_of_heat_capacity_that_carries_half_the_heat": 1.6}, "frequency_below_which_heat_is_carried_cm-1": {"50%": 36, "90%": 77}, "percent_of_heat_by_frequency_cm-1": {"0 to 20": 23, "20 to 30": 17, "30 to 40": 14, "40 to 50": 13, "50 to 60": 9, "60 to 70": 9, "70 to 80": 6, "80 to 90": 3, "90 to 100": 2, "over 100": 3}, "percent_of_heat_by_branch": {"1": 17, "2": 24, "3": 21, "4": 8, "5": 7, "6": 5, "7 to 24": 18}, "modes_that_carry_the_most_heat": [{"branch": 3, "at": "q = (1/17, 0, 0)", "equivalent_wavevectors": 4, "frequency_cm-1": 18, "speed_km_per_s": 4.1, "lifetime_ps": 400, "percent_of_heat": 5.0}, {"branch": 3, "at": "q = (1/17, 0, 1/5)", "equivalent_wavevectors": 8, "frequency_cm-1": 29, "speed_km_per_s": 4.2, "lifetime_ps": 110, "percent_of_heat": 3.0}, {"branch": 2, "at": "q = (1/17, 0, 0)", "equivalent_wavevectors": 4, "frequency_cm-1": 11, "speed_km_per_s": 2.4, "lifetime_ps": 590, "percent_of_heat": 2.6}, {"branch": 2, "at": "q = (1/17, 0, 1/5)", "equivalent_wavevectors": 8, "frequency_cm-1": 14, "speed_km_per_s": 2.0, "lifetime_ps": 310, "percent_of_heat": 1.9}, {"branch": 3, "at": "q = (1/17, 1/17, 1/5)", "equivalent_wavevectors": 8, "frequency_cm-1": 32, "speed_km_per_s": 3.7, "lifetime_ps": 98, "percent_of_heat": 1.8}, {"branch": 2, "at": "q = (0, 0, 1/5)", "equivalent_wavevectors": 2, "frequency_cm-1": 12, "speed_km_per_s": 2.2, "lifetime_ps": 740, "percent_of_heat": 1.8}, {"branch": 1, "at": "q = (0, 0, 1/5)", "equivalent_wavevectors": 2, "frequency_cm-1": 12, "speed_km_per_s": 2.2, "lifetime_ps": 740, "percent_of_heat": 1.8}, {"branch": 2, "at": "q = (2/17, 1/17, 1/5)", "equivalent_wavevectors": 16, "frequency_cm-1": 24, "speed_km_per_s": 2.6, "lifetime_ps": 120, "percent_of_heat": 1.7}], "heat_capacity_weighted_anharmonic_linewidth_percent_of_frequency": 0.78, "cubic_forces_at_classical_thermal_displacements_percent_of_harmonic": 22, "four_phonon_percent_of_heat_carrying_phonons_scattering": 16, "tunnelling_percent_of_conductivity": 1}, "structure": {"cell": {"a": 4.476, "c": 12.533}, "sites": [["Mg", "2g", 0, 0.5, 0.1314], ["Mg", "2g", 0, 0.5, 0.6074], ["Te", "1a", 0, 0, 0], ["Te", "2f", 0.5, 0.5, 0.2623], ["Se", "1d", 0, 0, 0.5]], "relaxed_in": "r²SCAN+rVV10", "starting_structure": "a calculated one from the Materials Project"}, "ground_state": {"method": "r²SCAN+rVV10", "program": "dft", "energy_above_hull_meV_per_atom": 19, "magnetic_order": "none"}, "notes_on_the_results": {"notes": ["The conductivity would be 21% higher without four-phonon scattering, and 2% lower in the relaxation-time approximation.", "Our own correction for the longest sound waves, which phono3py's mesh samples poorly, gives 10% of the conductivity.", "By the fitted force constants, the lowest optical mode at Γ is 46 cm⁻¹, moving the atoms mostly perpendicular to c, with 75% of its kinetic energy on Te (50% on Te2 and 24% on Te1) and 17% on Mg; and the lowest mode of the waves that double the cell, at Z, is 28 cm⁻¹, moving the atoms mostly perpendicular to c, with 59% of its kinetic energy on Te (56% on Te2), 23% on Se and 18% on Mg (15% on Mg2). Under 40 cm⁻¹ the fit can be off by tens of cm⁻¹, and can hide a weak instability.", "A separate calculation of its harmonic spectrum, by frozen waves, found no imaginary mode at its own wavevectors."]}, "run_times": {"this_property": ["Drawing of randomly displaced supercells: 1 s on 4 vCPUs (Intel Xeon).", "r²SCAN+rVV10 single point, 144 runs: from 7 s (24 atoms, 12 k-points) to 27 s (40 atoms, 18 k-points) on 16 vCPUs (AMD EPYC), summing to 32 min.", "r²SCAN DFPT permittivity and Born charges with their ground state (8 atoms, 72 k-points, further k-points of its own for the field's response): 16 s on 16 vCPUs (AMD EPYC).", "phono3py and FourPhonon, phonon Boltzmann transport with three-phonon scattering and randomly sampled four-phonon processes, after a fit of force constants to given forces (8 atoms, 1,445 three-phonon q-points): 4.0 min on 16 vCPUs (AMD EPYC).", "Together these used 9.6 vCPU-hours."]}}